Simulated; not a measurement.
{"formula": "ZnP2O6", "space_group": "C2/c", "property": "point defect", "of": {"defect": "Li on Zn's site"}, "method": {"name": "DD-RSH-CAM supercell at one k-point, with the atoms held where r²SCAN left them after a search in PBEsol, and corrected for its size", "program": "VASP 6.6.1, with our DFT code for the band gap and the permittivities, and pydefect 0.10.1 for the correction", "known_error": "Four deep acceptors' levels were 0.4 to 1.2 eV deeper than measured."}, "notes": ["Charges from +1 to −1 were calculated, in a supercell of 72 atoms whose images lie 9.8 Å apart. There, at one mean-value k-point, away from Γ, VASP relaxed ten defect structures with PBEsol, and then, with r²SCAN, the best at each charge that the defect held. A relaxation stops, often at its first step in the second functional, once it is predicted to gain under 4 meV more in the first or 8 meV in the second, and that gain is counted. One that runs out of steps may have up to 50 meV left. The size correction (after Kumagai and Oba) uses a static permittivity of 5.6 to 7.5 by axis.", "VASP then ran DD-RSH-CAM on four of the defect's structures and on the perfect cell, with the atoms held. Those are the states that were stable in r²SCAN or might become so, and the hybrid hasn't tested any other charge. The valence-band top is the perfect cell's highest level, moved by r²SCAN's step from its k-point to the true top, and the gap of 9.8 eV is DD-RSH-CAM's by our DFT code. DD-RSH-CAM's share of exact exchange falls from 100% at short range to 36% at long range, which is the inverse of the crystal's electronic permittivity, and is half way between at 0.3 Å.", "This Li has no valence electron left to give once the defect's charge is −1, so at +1 the further holes are on the host's atoms. Only the nearest neighbours are listed, so longer bonds may be left out.", "The remaining notes are on the crystal's structure and ground state.", "The gap in r²SCAN is typically 20 to 30% too narrow, by our tests."], "caution": "Some of these results are doubtful; see the notes after them.", "structure": {"cell": {"a": 9.752, "b": 8.874, "c": 4.982, "beta": 108.44}, "sites": [["Zn", "4e", 0, 0.117, 0.25], ["P", "8f", 0.2132, 0.4101, 0.241], ["O", "8f", 0.125, 0.0734, 0.6578], ["O", "8f", 0.148, 0.494, 0.4584], ["O", "8f", 0.1495, 0.2571, 0.191]], "relaxed_in": "r²SCAN", "starting_structure": "a measured one from the Crystallography Open Database"}, "values": {"host_band_gap_eV": 9.77, "stable_charges": [1, 0, -1], "further_charges_may_be_stable": true, "transition_levels": [{"charges": "+1/0", "above_valence_band_eV": 1.15, "below_conduction_band_eV": 8.62}, {"charges": "0/-1", "above_valence_band_eV": 2.82, "below_conduction_band_eV": 6.95}]}, "ground_state": {"method": "r²SCAN", "program": "our DFT code", "energy_above_hull_meV_per_atom": 0, "magnetic_order": "none"}, "notes_on_the_results": {"notes": ["As the Fermi level rises through the gap, the defect's charge goes from +1 to 0, then −1. (+1/0) lies 1.15 eV above the valence-band top and 8.62 eV below the conduction-band bottom. (0/−1) lies 2.82 eV above the valence-band top and 6.95 eV below the conduction-band bottom.", "Counting from the valence-band top, the study from r²SCAN's energies, in HSE06's gap of 7.1 eV, has (0/−1) at 1.70 eV. That puts (0/−1) 5.38 eV below HSE06's conduction-band bottom. That study's energy at a charge of 0 isn't plain r²SCAN's, whose self-interaction tends to spread a carrier. The trapped hole's energy is taken from its orbital, as calculated in the same structure without that carrier.", "At a charge of −1, it has 6 O at 1.98 to 2.28 Å, where Zn had 6 O at 2.01 to 2.22 Å. At a charge of 0, with one unpaired electron and 86% of the atoms' spin on one O, it has 6 O at 1.95 to 2.28 Å, where Zn had 6 O at 2.01 to 2.22 Å. At a charge of +1, it has 6 O at 1.93 to 2.22 Å, where Zn had 6 O at 2.01 to 2.22 Å, and lies 0.3 Å off the site, and one P atom has moved 1.0 Å towards the defect's site.", "At a charge of +1, DD-RSH-CAM leaves a force of 2.2 eV/Å, net of any in the perfect cell, on an atom, so that state might gain up to some tenths of an eV by relaxing. With self-interaction taken out, the study in r²SCAN traps a hole 1.70 eV from the valence-band top, at a charge of 0. Methods can differ by half an eV or more on such a carrier, even on one structure.", "No starting structure put a second hole into the first one's distortion, so a state with two may lie lower than any here, which would deepen its level or add one.", "In the study in r²SCAN, the last hole at a charge of +1 is bound hardly more deeply, if at all, than one that traps itself in the perfect crystal, which gains 0.80 eV with its self-interaction avoided. So it may belong or pass to the host, and that charge may not be stable. In our tests on nine oxides of Zn, Cd or main-group metals, DD-RSH-CAM's gap was always wider than the measured one, by 0.7 eV on average. So this gap may be too wide, and levels may lie nearer one edge or both than is given."]}, "run_times": {"this_property": ["Our DFT code, r²SCAN DFPT permittivity and Born charges with their ground state (18 atoms, 48 k-points, further k-points of its own for the field's response): 13 s on 16 vCPUs (AMD EPYC).", "Our DFT code, RPA@r²SCAN dielectric matrix at one q-point with its ground state (18 atoms, 3 k-points, 853 empty bands, 150 eV screening cutoff): 13 s on 16 vCPUs (AMD EPYC).", "Our DFT code, DD-RSH-CAM single point (18 atoms, 30 k-points): 39 s on 16 vCPUs (AMD EPYC).", "Our DFT code, DD-RSH-CAM's screened stand-in single point with band energies (18 atoms, 30 k-points, bands at 3 k-points): 67 s on 16 vCPUs (AMD EPYC).", "Our DFT code, r²SCAN single point (18 atoms, 48 k-points): 9 s on 4 vCPUs (AMD EPYC).", "Our DFT code, HSE06 single point with band energies (18 atoms, 30 k-points, bands at 3 k-points): 57 s on 16 vCPUs (AMD EPYC).", "Our DFT code, r²SCAN single point with band energies (18 atoms, 90 k-points, bands at 4 k-points): 16 s on 4 vCPUs (AMD EPYC).", "Our DFT code, r²SCAN DFPT Γ-point phonons, permittivity and Born charges with their ground state (18 atoms, 48 k-points, further k-points of its own for the field's response): 29 s on 16 vCPUs (AMD EPYC).", "pydefect, finite-size charge corrections, 19 runs: 2 to 3 s each on 4 vCPUs (AMD EPYC), summing to 42 s.", "Its runs, timed or not, include those on the perfect crystal, and the semilocal search for the defect's structures."]}}